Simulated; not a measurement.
{"formula": "C4H10CdCl4F6N2", "space_group": "C2/c", "property": "lattice thermal conductivity", "of": {"temperature_K": 300}, "method": {"name": "the phonons' Boltzmann equation with three-phonon, four-phonon and isotope scattering, and wave-like tunnelling between branches, on forces from r²SCAN+rVV10", "program": "The DFT code, phono3py 4.13 and FourPhonon 1.3, with our own scripts for the force constants", "known_error": "In our tests near 300 K, some in PBEsol, crystals that were too anharmonic for this method or had imaginary modes came out at 0.3 to 4 times the measured value."}, "notes": ["An element's sites are numbered in the order in which the structure lists them.", "Wavevectors q are in the reciprocal axes of the conventional cell.", "The remaining notes are on the crystal's structure and ground state.", "The gap in r²SCAN+rVV10 is typically 20 to 30% too narrow, by our tests."], "caution": "Some of these results are doubtful; see the notes after them.", "structure": {"cell": {"a": 24.535, "b": 7.187, "c": 7.309, "beta": 87.7}, "sites": [["N", "8f", 0.1491, 0.2249, 0.4721], ["H", "8f", 0.094, 0.2208, 0.7002], ["H", "8f", 0.103, 0.4422, 0.5934], ["H", "8f", 0.1506, 0.2569, 0.3338], ["H", "8f", 0.1519, 0.0807, 0.482], ["H", "8f", 0.1831, 0.2826, 0.5305], ["Cd", "4c", 0.25, 0.25, 0], ["C", "8f", 0.05, 0.2609, 0.4556], ["C", "8f", 0.0991, 0.2933, 0.5697], ["Cl", "8f", 0.1459, 0.2088, 0.0286], ["Cl", "8f", 0.2374, 0.442, 0.6951], ["F", "8f", 0.004, 0.2997, 0.5518], ["F", "8f", 0.0471, 0.0843, 0.3962], ["F", "8f", 0.0521, 0.3708, 0.3061]], "relaxed_in": "r²SCAN+rVV10", "starting_structure": "a measured one from the Crystallography Open Database"}, "values": {"conductivity_W_per_m_K": null}, "ground_state": {"method": "r²SCAN+rVV10", "program": "dft", "energy_above_hull_meV_per_atom": 91, "magnetic_order": "none"}, "notes_on_the_results": {"notes": ["The conductivity isn't settled, since at 300 K the calculated widths of its phonons are on average 60.2% of their frequencies, counting none as over 100%, and we trust this perturbation theory only up to 8%. Without four-phonon scattering, whose calculated rates are unsure once they are so high, the mean width would be 13.1%. The fitted force constants give no imaginary phonon.", "Much of the heat would pass by tunnelling between modes, which this method overestimates in a crystal of weakly bound layers, chains or molecules. The solution itself came to 2.70 W/(m K), as a mean over directions. That and the figures below may be far off, and count as no values. In our tests, crystals that were too anharmonic mostly came out at 0.4 to 0.9 times their measured conductivities, but CuI at 4 times. The force constants were fitted to the forces in 70 randomly displaced supercells, with Born charges found by perturbation theory with r²SCAN.", "By direction, the solution came to 1.53 W/(m K) along a, 3.87 along b and 2.68 along c. The lowest isn't settled, since much of it is tunnelling between modes, which this method overestimates across weakly bound layers or chains.", "The heat capacity is 1.75 MJ/(m³ K). In displacements as large as classical thermal motion's, the cubic forces are 13% of the harmonic ones. The strongest bonds set that figure, which says little of a loosely held atom. Over all the modes, most of which carry little heat, the phonons' widths are on average 60.2% of their frequencies, and would be 13.1% without four-phonon scattering. Four-phonon collisions make 62% of the scattering of those that carry the heat.", "Half of the heat is carried by phonons below 114 cm⁻¹, and nine tenths below 236, in a spectrum that reaches 3212 and whose widest gap runs from 1640 to 3057. Half is carried by free paths of over 0.19 nm, in modes that hold 2.0% of the heat capacity. Half is carried by phonons that are faster than 1.3 km/s, and half by those that live longer than 0.18 ps. These medians follow whichever modes still carry the heat, so more scattering can raise them.", "By frequency, in steps of 50 cm⁻¹ from zero, the shares of the heat are 33, 13, 10, 26, 10 and 4%, with 3% above 300. By branch, counted from the lowest at each wavevector, the first 6 carry 3, 12, 6, 9, 2 and 1%, and the other 156 together 68%.", "These are the 8 modes with the largest shares of the heat on this mesh of 90 wavevectors, each with its number of equivalent wavevectors, its frequency, speed and lifetime, and their joint share: branch 4 at q = (0, 1/5, 0), ×2, 31 cm⁻¹, 3.0 km/s, 0.43 ps, 6.0%; branch 3 at q = (1/3, 0, 0), ×2, 13 cm⁻¹, 3.2 km/s, 0.86 ps, 4.6%; branch 2 at q = (0, 1/5, 0), ×2, 18 cm⁻¹, 1.5 km/s, 1.0 ps, 3.4%; branch 2 at q = (1/3, 0, 0), ×2, 9 cm⁻¹, 2.2 km/s, 1.3 ps, 3.3%; branch 2 at q = (1/3, 1/5, 0), ×4, 19 cm⁻¹, 1.1 km/s, 0.68 ps, 2.3%; branch 4 at q = (1/3, 1/5, 0), ×4, 31 cm⁻¹, 1.9 km/s, 0.21 ps, 2.1%; branch 1 at q = (1/3, 0, 0), ×2, 7 cm⁻¹, 1.5 km/s, 1.4 ps, 1.7%; branch 48 at q = (1/3, 1/5, 0), ×4, 180 cm⁻¹, 1.8 km/s, 0.25 ps, 1.5%. The modes nearest Γ also stand for the longer waves that the mesh misses, so their shares, and those of the lowest frequencies, depend on the mesh. The four-phonon rates are sampled at random, so the lifetime and share of a mode that is scattered mostly that way can be far off.", "It would be 3% higher without four-phonon scattering, the same with one isotope of each element, and the same by relaxation times. Tunnelling between modes gives 99% of it, or 2.7 W/(m K), which is left out of the shares of the heat above. In grains of 100 nm, whose walls scatter every phonon, it is 2.70 W/(m K), or 100% as much. That includes 2.7 W/(m K) of tunnelling, which was calculated again with the walls' scattering added to the modes' widths. Of the heat in those grains, tunnelling aside, half is carried below 114 cm⁻¹ and nine tenths below 236, and the lowest three branches carry 20%. Tunnelling isn't calculated again for the mean values without four-phonon scattering and with one isotope of each element, but is held at 2.7 W/(m K).", "By the fitted force constants, the lowest optical mode at Γ is 19 cm⁻¹, with 85% of its kinetic energy on F (36% on F3 and 25% on F2) and 11% on C; and the lowest mode of the waves that double the cell, at the zone-boundary point q = (1, 0, 0), is 14 cm⁻¹, with 33% of its kinetic energy on Cl (19% on Cl1 and 14% on Cl2), 29% on Cd, 15% on F (10% on F3) and 11% on C. Under 40 cm⁻¹ the fit can be off by tens of cm⁻¹, and can hide a weak instability. A mode can be low because its atoms are heavy, so these shares needn't show which atom is held most loosely.", "At 300 K its phonons are strongly damped. Heat then also shifts their frequencies, which is left out, and can change the value by a third or more. The widths and the four-phonon share may be too high, and the conductivity too low, since the crystal has stiff bonds, with phonons up to 3212 cm⁻¹, and where such bonds swing, as in a molecular ion, this method can overstate four-phonon scattering. Hydrogen's zero-point motion is large, and its effect on the force constants is left out. In our test, r²SCAN gave LiH 1.5 times its measured conductivity, and NaH 3 times a pressed pellet's.", "In its harmonic spectrum, by frozen waves, a mode at Γ or on the zone's boundary is too soft, beside the calculation's noise, to be sure of its frequency or that it's real.", "The remaining notes are on the crystal's structure and ground state.", "Its volume ends 7% smaller than in the measured structure from which it began. The calculation leaves out thermal and zero-point expansion."]}, "run_times": {"this_property": ["Drawing of randomly displaced supercells: 13 s on 4 vCPUs (AMD EPYC).", "r²SCAN+rVV10 single point, 74 runs: from 7 s (162 atoms, 2 k-points) to 2.5 min (270 atoms, 6 k-points) on 16 vCPUs, summing to 42 min.", "r²SCAN DFPT permittivity and Born charges with their ground state (54 atoms, 25 k-points, further k-points of its own for the field's response): 24 s on 16 vCPUs (AMD EPYC).", "phono3py and FourPhonon, phonon Boltzmann transport with three-phonon scattering and randomly sampled four-phonon processes, after a fit of force constants to given forces (54 atoms, 90 three-phonon q-points): 32 min on 16 vCPUs (Intel Xeon).", "Together these used 20 vCPU-hours."]}}